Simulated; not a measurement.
{"series": "A molecule breaks one of a surface atom's bonds (the proton's relay: none; the surface: amorphous SiO₂ with 4.1 OH per nm²; the site: 1; the bond: to *O (a back bond); the atom's end groups: F₂; the atom's bonds to the solid: 2; the earlier steps: 1 × HF)", "what_changes": "the etchant", "about": "These values are gathered from the members' own records, and the series may have further members that aren't given here. A pair of members is compared in the methods that have both. The methods disagree on it if two put it in opposite orders, each by more than any stated margin, and it's otherwise too close to tell if one is within that margin. Signs are counted likewise. A percentage is null where the mean size is within the margin. Agreement between methods doesn't show that they're right.", "quantities": [{"quantity": "the barrier from the lowest earlier minimum on the surface to the saddle, in eV", "methods_and_checks": ["Plane-wave PAW DFT on slabs in VASP 6.6.1, with no zero-point terms. A learned potential proposed the structures, r²SCAN+rVV10 converged them, and any other method is a single point on those. Where 17 saddles from the same search were set against experiments, mostly for small molecules on silicon and metals, r²SCAN+rVV10's energy from the gas was off by 0.38 eV on average (70% of their mean size), and too low in 16. Against seven measured activation energies of eliminations from silanes, halodisilanes and germanes in the gas, r²SCAN+rVV10 with zero-point terms was off by 0.18 eV on average (8%), and missed our mark on the changes between like reactions (0.28 eV off, or about 100% of their mean size). On those molecules ωB97M-V (7%) and CCSD(T) (5%) met our marks. The highest step of one atom's removal didn't predict the measured activation energies of eight whole etches of Si and SiO₂, and missed our mark. Three of those, all by halogens or their atoms, had a stage for which no path to a stable product was found, and the other five were off by 0.8 eV on average (about 80%). These checks, and any counts of repeated searches, are from calculations in our DFT code, another code. The quickest 26 of 28 steps that were searched afresh in both codes had the same sort of outcome, though in one a search found only a part of the path. Their r²SCAN+rVV10 barriers and other energies differed by a mean 0.018 eV (under 2%), and by at most 0.05 eV but for two reaction energies (0.13 and 0.28 eV), whose searches probably found different products. The other 2 weren't compared. RPBE has no dispersion term, so can put a state that dispersion binds, as it does a large adsorbed molecule, far too high. The methods' agreement is therefore also counted without it. A value “on a cluster” is a hybrid's on the slab, corrected to the named method on a cluster that is cut from it, and so isn't independent of that hybrid's."], "members": [{"member": "CF₄", "note": "Its own record lists a doubt.", "r²SCAN+rVV10": 2.9, "CCSD(T) on a cluster": 3.24, "HSE06-D3(BJ)": 3.17, "rev-vdW-DF2": 2.79, "RPBE": 2.99, "ωB97M-V on a cluster": 3.06}, {"member": "CHF₃", "note": "Its own record lists a doubt. Its saddle is very loose, or another motion's.", "r²SCAN+rVV10": 2.35, "CCSD(T) on a cluster": 2.67, "HSE06-D3(BJ)": 2.61, "rev-vdW-DF2": 2.28, "RPBE": 2.67, "ωB97M-V on a cluster": 2.51}, {"member": "CH₂F₂", "note": "Its own record lists a doubt.", "r²SCAN+rVV10": 2.3, "CCSD(T) on a cluster": 2.64, "HSE06-D3(BJ)": 2.58, "rev-vdW-DF2": 2.24, "RPBE": 2.66, "ωB97M-V on a cluster": 2.49}, {"member": "CH₃F", "note": "Its own record lists a doubt.", "r²SCAN+rVV10": 2.3, "CCSD(T) on a cluster": 2.61, "HSE06-D3(BJ)": 2.56, "rev-vdW-DF2": 2.2, "RPBE": 2.57, "ωB97M-V on a cluster": 2.47}, {"member": "COF₂", "note": "Its own record lists a doubt.", "r²SCAN+rVV10": 1.8, "CCSD(T) on a cluster": 2.16, "HSE06-D3(BJ)": 2.1, "rev-vdW-DF2": 1.79, "RPBE": 2.32, "ωB97M-V on a cluster": 2.04}, {"member": "ClF₃", "note": "Its own record lists a doubt.", "r²SCAN+rVV10": 0.64, "HSE06-D3(BJ)": 0.65, "rev-vdW-DF2": 0.64, "RPBE": 0.84, "ωB97M-V on a cluster": 0.55}, {"member": "Cl₂", "note": "Its own record lists a doubt.", "r²SCAN+rVV10": 3.13, "CCSD(T) on a cluster": 3.58, "HSE06-D3(BJ)": 3.38, "rev-vdW-DF2": 3.08, "RPBE": 3.48, "ωB97M-V on a cluster": 3.41}, {"member": "FNO", "note": "Its own record lists a doubt.", "r²SCAN+rVV10": 0.42, "CCSD(T) on a cluster": 0.52, "HSE06-D3(BJ)": 0.58, "rev-vdW-DF2": 0.49, "RPBE": 0.8, "ωB97M-V on a cluster": 0.48}, {"member": "HBr", "note": "Its own record lists a doubt.", "r²SCAN+rVV10": 1.26, "CCSD(T) on a cluster": 1.57, "HSE06-D3(BJ)": 1.37, "rev-vdW-DF2": 1.24, "RPBE": 1.34, "ωB97M-V on a cluster": 1.45}, {"member": "HCOOH", "note": "Its own record lists a doubt.", "r²SCAN+rVV10": 0.86, "CCSD(T) on a cluster": 0.97, "HSE06-D3(BJ)": 0.94, "rev-vdW-DF2": 0.89, "RPBE": 1.04, "ωB97M-V on a cluster": 0.89}, {"member": "H₂", "note": "Its own record lists a doubt.", "r²SCAN+rVV10": 2.33, "CCSD(T) on a cluster": 2.63, "HSE06-D3(BJ)": 2.35, "rev-vdW-DF2": 2.27, "RPBE": 2.48, "ωB97M-V on a cluster": 2.49}, {"member": "H₂S", "note": "Its own record lists a doubt.", "r²SCAN+rVV10": 1.66, "CCSD(T) on a cluster": 2.02, "HSE06-D3(BJ)": 1.74, "rev-vdW-DF2": 1.58, "RPBE": 1.83, "ωB97M-V on a cluster": 1.89}, {"member": "MeOH", "note": "Its own record lists a doubt.", "r²SCAN+rVV10": 1.48, "CCSD(T) on a cluster": 1.73, "HSE06-D3(BJ)": 1.6, "rev-vdW-DF2": 1.49, "RPBE": 1.7, "ωB97M-V on a cluster": 1.64}, {"member": "NH₃", "note": "Only a part of the step has a saddle."}, {"member": "PF₃", "note": "Its own record lists a doubt.", "r²SCAN+rVV10": 1.96, "CCSD(T) on a cluster": 2.3, "HSE06-D3(BJ)": 2.2, "rev-vdW-DF2": 1.89, "RPBE": 2.3, "ωB97M-V on a cluster": 2.13}, {"member": "PF₅", "note": "Its own record lists a doubt.", "r²SCAN+rVV10": 1.26, "HSE06-D3(BJ)": 1.44, "rev-vdW-DF2": 1.24, "RPBE": 1.56, "ωB97M-V on a cluster": 1.31}, {"member": "SF₄", "note": "Its own record lists a doubt.", "r²SCAN+rVV10": 0.63, "CCSD(T) on a cluster": 0.82, "HSE06-D3(BJ)": 0.83, "rev-vdW-DF2": 0.64, "RPBE": 1.15, "ωB97M-V on a cluster": 0.75}], "agreement": {"margin": 0.03, "all methods but CCSD(T) on a cluster and RPBE and ωB97M-V on a cluster": {"on_each_member's_sign": {"agree": 16, "disagree": 0}, "on_each_pair's_order": {"agree": 113, "disagree": 1, "too_close_to_tell": 6}}, "all methods": {"on_each_member's_sign": {"agree": 16, "disagree": 0}, "on_each_pair's_order": {"agree": 111, "disagree": 3, "too_close_to_tell": 6}}, "HSE06-D3(BJ) against r²SCAN+rVV10": {"on_each_member's_sign": {"agree": 16, "disagree": 0}, "on_each_pair's_order": {"agree": 113, "disagree": 0, "too_close_to_tell": 7}, "mean_difference": 0.176, "mean_absolute_difference_as_percent_of_the_mean_size": 10.3, "mean_absolute_difference_in_changes_between_members_as_percent_of_their_mean_size": 11.5}, "rev-vdW-DF2 against r²SCAN+rVV10": {"on_each_member's_sign": {"agree": 16, "disagree": 0}, "on_each_pair's_order": {"agree": 114, "disagree": 0, "too_close_to_tell": 6}, "mean_difference": -0.0331, "mean_absolute_difference_as_percent_of_the_mean_size": 2.8, "mean_absolute_difference_in_changes_between_members_as_percent_of_their_mean_size": 6.0}, "RPBE against r²SCAN+rVV10": {"on_each_member's_sign": {"agree": 16, "disagree": 0}, "on_each_pair's_order": {"agree": 111, "disagree": 1, "too_close_to_tell": 8}, "mean_difference": 0.278, "mean_absolute_difference_as_percent_of_the_mean_size": 16.3, "mean_absolute_difference_in_changes_between_members_as_percent_of_their_mean_size": 16.0}, "ωB97M-V on a cluster against r²SCAN+rVV10": {"on_each_member's_sign": {"agree": 16, "disagree": 0}, "on_each_pair's_order": {"agree": 113, "disagree": 0, "too_close_to_tell": 7}, "mean_difference": 0.143, "mean_absolute_difference_as_percent_of_the_mean_size": 9.0, "mean_absolute_difference_in_changes_between_members_as_percent_of_their_mean_size": 10.3}, "CCSD(T) on a cluster against r²SCAN+rVV10": {"on_each_member's_sign": {"agree": 14, "disagree": 0}, "on_each_pair's_order": {"agree": 86, "disagree": 0, "too_close_to_tell": 5}, "mean_difference": 0.291, "mean_absolute_difference_as_percent_of_the_mean_size": 16.1, "mean_absolute_difference_in_changes_between_members_as_percent_of_their_mean_size": 11.2}}}, {"quantity": "the largest rise on the whole way from the reactants to the products, any desorption included, in eV", "methods_and_checks": ["Plane-wave PAW DFT on slabs in VASP 6.6.1, with no zero-point terms. A learned potential proposed the structures, r²SCAN+rVV10 converged them, and any other method is a single point on those. Where 17 saddles from the same search were set against experiments, mostly for small molecules on silicon and metals, r²SCAN+rVV10's energy from the gas was off by 0.38 eV on average (70% of their mean size), and too low in 16. Against seven measured activation energies of eliminations from silanes, halodisilanes and germanes in the gas, r²SCAN+rVV10 with zero-point terms was off by 0.18 eV on average (8%), and missed our mark on the changes between like reactions (0.28 eV off, or about 100% of their mean size). On those molecules ωB97M-V (7%) and CCSD(T) (5%) met our marks. The highest step of one atom's removal didn't predict the measured activation energies of eight whole etches of Si and SiO₂, and missed our mark. Three of those, all by halogens or their atoms, had a stage for which no path to a stable product was found, and the other five were off by 0.8 eV on average (about 80%). These checks, and any counts of repeated searches, are from calculations in our DFT code, another code. The quickest 26 of 28 steps that were searched afresh in both codes had the same sort of outcome, though in one a search found only a part of the path. Their r²SCAN+rVV10 barriers and other energies differed by a mean 0.018 eV (under 2%), and by at most 0.05 eV but for two reaction energies (0.13 and 0.28 eV), whose searches probably found different products. The other 2 weren't compared. RPBE has no dispersion term, so can put a state that dispersion binds, as it does a large adsorbed molecule, far too high. The methods' agreement is therefore also counted without it. A value “on a cluster” is a hybrid's on the slab, corrected to the named method on a cluster that is cut from it, and so isn't independent of that hybrid's."], "members": [{"member": "CF₄", "note": "Its own record lists a doubt.", "r²SCAN+rVV10": 2.9, "CCSD(T) on a cluster": 3.24, "HSE06-D3(BJ)": 3.17, "rev-vdW-DF2": 2.79, "RPBE": 3.45, "ωB97M-V on a cluster": 3.06}, {"member": "CHF₃", "note": "Its own record lists a doubt. Its saddle is very loose, or another motion's.", "r²SCAN+rVV10": 2.35, "CCSD(T) on a cluster": 2.67, "HSE06-D3(BJ)": 2.61, "rev-vdW-DF2": 2.28, "RPBE": 2.81, "ωB97M-V on a cluster": 2.51}, {"member": "CH₂F₂", "note": "Its own record lists a doubt.", "r²SCAN+rVV10": 2.3, "CCSD(T) on a cluster": 2.64, "HSE06-D3(BJ)": 2.58, "rev-vdW-DF2": 2.24, "RPBE": 2.66, "ωB97M-V on a cluster": 2.49}, {"member": "CH₃F", "note": "Its own record lists a doubt.", "r²SCAN+rVV10": 2.3, "CCSD(T) on a cluster": 2.61, "HSE06-D3(BJ)": 2.56, "rev-vdW-DF2": 2.2, "RPBE": 2.63, "ωB97M-V on a cluster": 2.47}, {"member": "COF₂", "note": "Its own record lists a doubt.", "r²SCAN+rVV10": 1.8, "CCSD(T) on a cluster": 2.16, "HSE06-D3(BJ)": 2.1, "rev-vdW-DF2": 1.79, "RPBE": 2.32, "ωB97M-V on a cluster": 2.04}, {"member": "ClF₃", "note": "Its own record lists a doubt.", "r²SCAN+rVV10": 0.64, "HSE06-D3(BJ)": 0.65, "rev-vdW-DF2": 0.64, "RPBE": 1.11, "ωB97M-V on a cluster": 0.55}, {"member": "Cl₂", "note": "Its own record lists a doubt.", "r²SCAN+rVV10": 3.13, "CCSD(T) on a cluster": 3.58, "HSE06-D3(BJ)": 3.38, "rev-vdW-DF2": 3.08, "RPBE": 3.58, "ωB97M-V on a cluster": 3.41}, {"member": "FNO", "note": "Its own record lists a doubt.", "r²SCAN+rVV10": 0.42, "CCSD(T) on a cluster": 0.52, "HSE06-D3(BJ)": 0.58, "rev-vdW-DF2": 0.49, "RPBE": 0.8, "ωB97M-V on a cluster": 0.48}, {"member": "HBr", "note": "Its own record lists a doubt.", "r²SCAN+rVV10": 1.26, "CCSD(T) on a cluster": 1.57, "HSE06-D3(BJ)": 1.37, "rev-vdW-DF2": 1.24, "RPBE": 1.34, "ωB97M-V on a cluster": 1.45}, {"member": "HCOOH", "note": "Its own record lists a doubt.", "r²SCAN+rVV10": 0.86, "CCSD(T) on a cluster": 0.97, "HSE06-D3(BJ)": 0.94, "rev-vdW-DF2": 0.89, "RPBE": 1.04, "ωB97M-V on a cluster": 0.89}, {"member": "H₂", "note": "Its own record lists a doubt.", "r²SCAN+rVV10": 2.33, "CCSD(T) on a cluster": 2.63, "HSE06-D3(BJ)": 2.35, "rev-vdW-DF2": 2.27, "RPBE": 2.48, "ωB97M-V on a cluster": 2.49}, {"member": "H₂S", "note": "Its own record lists a doubt.", "r²SCAN+rVV10": 1.66, "CCSD(T) on a cluster": 2.02, "HSE06-D3(BJ)": 1.74, "rev-vdW-DF2": 1.58, "RPBE": 1.83, "ωB97M-V on a cluster": 1.89}, {"member": "MeOH", "note": "Its own record lists a doubt.", "r²SCAN+rVV10": 1.48, "CCSD(T) on a cluster": 1.73, "HSE06-D3(BJ)": 1.6, "rev-vdW-DF2": 1.49, "RPBE": 1.7, "ωB97M-V on a cluster": 1.64}, {"member": "NH₃", "note": "Only a part of the step has a saddle."}, {"member": "PF₃", "note": "Its own record lists a doubt.", "r²SCAN+rVV10": 1.96, "CCSD(T) on a cluster": 2.3, "HSE06-D3(BJ)": 2.2, "rev-vdW-DF2": 1.89, "RPBE": 2.38, "ωB97M-V on a cluster": 2.13}, {"member": "PF₅", "note": "Its own record lists a doubt.", "r²SCAN+rVV10": 1.26, "HSE06-D3(BJ)": 1.44, "rev-vdW-DF2": 1.24, "RPBE": 1.87, "ωB97M-V on a cluster": 1.31}, {"member": "SF₄", "note": "Its own record lists a doubt.", "r²SCAN+rVV10": 0.63, "CCSD(T) on a cluster": 0.82, "HSE06-D3(BJ)": 0.83, "rev-vdW-DF2": 0.64, "RPBE": 1.15, "ωB97M-V on a cluster": 0.75}], "agreement": {"margin": 0.03, "all methods but CCSD(T) on a cluster and RPBE and ωB97M-V on a cluster": {"on_each_member's_sign": {"agree": 16, "disagree": 0}, "on_each_pair's_order": {"agree": 113, "disagree": 1, "too_close_to_tell": 6}}, "all methods": {"on_each_member's_sign": {"agree": 16, "disagree": 0}, "on_each_pair's_order": {"agree": 109, "disagree": 6, "too_close_to_tell": 5}}, "HSE06-D3(BJ) against r²SCAN+rVV10": {"on_each_member's_sign": {"agree": 16, "disagree": 0}, "on_each_pair's_order": {"agree": 113, "disagree": 0, "too_close_to_tell": 7}, "mean_difference": 0.176, "mean_absolute_difference_as_percent_of_the_mean_size": 10.3, "mean_absolute_difference_in_changes_between_members_as_percent_of_their_mean_size": 11.5}, "rev-vdW-DF2 against r²SCAN+rVV10": {"on_each_member's_sign": {"agree": 16, "disagree": 0}, "on_each_pair's_order": {"agree": 114, "disagree": 0, "too_close_to_tell": 6}, "mean_difference": -0.0331, "mean_absolute_difference_as_percent_of_the_mean_size": 2.8, "mean_absolute_difference_in_changes_between_members_as_percent_of_their_mean_size": 6.0}, "RPBE against r²SCAN+rVV10": {"on_each_member's_sign": {"agree": 16, "disagree": 0}, "on_each_pair's_order": {"agree": 110, "disagree": 4, "too_close_to_tell": 6}, "mean_difference": 0.367, "mean_absolute_difference_as_percent_of_the_mean_size": 21.5, "mean_absolute_difference_in_changes_between_members_as_percent_of_their_mean_size": 19.6}, "ωB97M-V on a cluster against r²SCAN+rVV10": {"on_each_member's_sign": {"agree": 16, "disagree": 0}, "on_each_pair's_order": {"agree": 113, "disagree": 0, "too_close_to_tell": 7}, "mean_difference": 0.143, "mean_absolute_difference_as_percent_of_the_mean_size": 9.0, "mean_absolute_difference_in_changes_between_members_as_percent_of_their_mean_size": 10.3}, "CCSD(T) on a cluster against r²SCAN+rVV10": {"on_each_member's_sign": {"agree": 14, "disagree": 0}, "on_each_pair's_order": {"agree": 86, "disagree": 0, "too_close_to_tell": 5}, "mean_difference": 0.291, "mean_absolute_difference_as_percent_of_the_mean_size": 16.1, "mean_absolute_difference_in_changes_between_members_as_percent_of_their_mean_size": 11.2}}}, {"quantity": "the saddle's energy from the gas, in eV", "methods_and_checks": ["Plane-wave PAW DFT on slabs in VASP 6.6.1, with no zero-point terms. A learned potential proposed the structures, r²SCAN+rVV10 converged them, and any other method is a single point on those. Where 17 saddles from the same search were set against experiments, mostly for small molecules on silicon and metals, r²SCAN+rVV10's energy from the gas was off by 0.38 eV on average (70% of their mean size), and too low in 16. Against seven measured activation energies of eliminations from silanes, halodisilanes and germanes in the gas, r²SCAN+rVV10 with zero-point terms was off by 0.18 eV on average (8%), and missed our mark on the changes between like reactions (0.28 eV off, or about 100% of their mean size). On those molecules ωB97M-V (7%) and CCSD(T) (5%) met our marks. The highest step of one atom's removal didn't predict the measured activation energies of eight whole etches of Si and SiO₂, and missed our mark. Three of those, all by halogens or their atoms, had a stage for which no path to a stable product was found, and the other five were off by 0.8 eV on average (about 80%). These checks, and any counts of repeated searches, are from calculations in our DFT code, another code. The quickest 26 of 28 steps that were searched afresh in both codes had the same sort of outcome, though in one a search found only a part of the path. Their r²SCAN+rVV10 barriers and other energies differed by a mean 0.018 eV (under 2%), and by at most 0.05 eV but for two reaction energies (0.13 and 0.28 eV), whose searches probably found different products. The other 2 weren't compared. RPBE has no dispersion term, so can put a state that dispersion binds, as it does a large adsorbed molecule, far too high. The methods' agreement is therefore also counted without it. A value “on a cluster” is a hybrid's on the slab, corrected to the named method on a cluster that is cut from it, and so isn't independent of that hybrid's."], "members": [{"member": "CF₄", "note": "Its own record lists a doubt.", "r²SCAN+rVV10": 2.55, "CCSD(T) on a cluster": 3.03, "HSE06-D3(BJ)": 2.97, "rev-vdW-DF2": 2.56, "RPBE": 3.45, "ωB97M-V on a cluster": 2.86}, {"member": "CHF₃", "note": "Its own record lists a doubt. Its saddle is very loose, or another motion's.", "r²SCAN+rVV10": 1.94, "CCSD(T) on a cluster": 2.34, "HSE06-D3(BJ)": 2.28, "rev-vdW-DF2": 1.94, "RPBE": 2.81, "ωB97M-V on a cluster": 2.18}, {"member": "CH₂F₂", "note": "Its own record lists a doubt.", "r²SCAN+rVV10": 1.82, "CCSD(T) on a cluster": 2.19, "HSE06-D3(BJ)": 2.13, "rev-vdW-DF2": 1.79, "RPBE": 2.6, "ωB97M-V on a cluster": 2.04}, {"member": "CH₃F", "note": "Its own record lists a doubt.", "r²SCAN+rVV10": 1.89, "CCSD(T) on a cluster": 2.25, "HSE06-D3(BJ)": 2.2, "rev-vdW-DF2": 1.85, "RPBE": 2.63, "ωB97M-V on a cluster": 2.1}, {"member": "COF₂", "note": "Its own record lists a doubt.", "r²SCAN+rVV10": 1.23, "CCSD(T) on a cluster": 1.63, "HSE06-D3(BJ)": 1.57, "rev-vdW-DF2": 1.28, "RPBE": 2.25, "ωB97M-V on a cluster": 1.52}, {"member": "ClF₃", "note": "Its own record lists a doubt.", "r²SCAN+rVV10": -0.1, "HSE06-D3(BJ)": 0.18, "rev-vdW-DF2": -0.05, "RPBE": 1.11, "ωB97M-V on a cluster": 0.12}, {"member": "Cl₂", "note": "Its own record lists a doubt.", "r²SCAN+rVV10": 2.66, "CCSD(T) on a cluster": 3.11, "HSE06-D3(BJ)": 2.91, "rev-vdW-DF2": 2.62, "RPBE": 3.58, "ωB97M-V on a cluster": 2.95}, {"member": "FNO", "note": "Its own record lists a doubt.", "r²SCAN+rVV10": -0.1, "CCSD(T) on a cluster": 0.07, "HSE06-D3(BJ)": 0.15, "rev-vdW-DF2": 0.01, "RPBE": 0.66, "ωB97M-V on a cluster": 0.05}, {"member": "HBr", "note": "Its own record lists a doubt.", "r²SCAN+rVV10": 0.86, "CCSD(T) on a cluster": 1.12, "HSE06-D3(BJ)": 0.9, "rev-vdW-DF2": 0.84, "RPBE": 1.34, "ωB97M-V on a cluster": 1.0}, {"member": "HCOOH", "note": "Its own record lists a doubt.", "r²SCAN+rVV10": 0.16, "CCSD(T) on a cluster": 0.3, "HSE06-D3(BJ)": 0.26, "rev-vdW-DF2": 0.23, "RPBE": 0.83, "ωB97M-V on a cluster": 0.23}, {"member": "H₂", "note": "Its own record lists a doubt.", "r²SCAN+rVV10": 2.3, "CCSD(T) on a cluster": 2.58, "HSE06-D3(BJ)": 2.29, "rev-vdW-DF2": 2.23, "RPBE": 2.49, "ωB97M-V on a cluster": 2.44}, {"member": "H₂S", "note": "Its own record lists a doubt.", "r²SCAN+rVV10": 1.26, "CCSD(T) on a cluster": 1.61, "HSE06-D3(BJ)": 1.3, "rev-vdW-DF2": 1.19, "RPBE": 1.73, "ωB97M-V on a cluster": 1.47}, {"member": "MeOH", "note": "Its own record lists a doubt.", "r²SCAN+rVV10": 0.63, "CCSD(T) on a cluster": 0.89, "HSE06-D3(BJ)": 0.77, "rev-vdW-DF2": 0.65, "RPBE": 1.32, "ωB97M-V on a cluster": 0.8}, {"member": "NH₃", "note": "Only a part of the step has a saddle."}, {"member": "PF₃", "note": "Its own record lists a doubt.", "r²SCAN+rVV10": 1.41, "CCSD(T) on a cluster": 1.74, "HSE06-D3(BJ)": 1.62, "rev-vdW-DF2": 1.37, "RPBE": 2.38, "ωB97M-V on a cluster": 1.55}, {"member": "PF₅", "note": "Its own record lists a doubt.", "r²SCAN+rVV10": 0.7, "HSE06-D3(BJ)": 0.91, "rev-vdW-DF2": 0.8, "RPBE": 1.87, "ωB97M-V on a cluster": 0.79}, {"member": "SF₄", "note": "Its own record lists a doubt.", "r²SCAN+rVV10": 0.02, "CCSD(T) on a cluster": 0.26, "HSE06-D3(BJ)": 0.25, "rev-vdW-DF2": 0.07, "RPBE": 1.17, "ωB97M-V on a cluster": 0.18}], "agreement": {"margin": 0.03, "all methods but CCSD(T) on a cluster and RPBE and ωB97M-V on a cluster": {"on_each_member's_sign": {"agree": 13, "disagree": 2, "too_close_to_tell": 1}, "on_each_pair's_order": {"agree": 114, "disagree": 1, "too_close_to_tell": 5}}, "all methods": {"on_each_member's_sign": {"agree": 13, "disagree": 2, "too_close_to_tell": 1}, "on_each_pair's_order": {"agree": 106, "disagree": 9, "too_close_to_tell": 5}}, "HSE06-D3(BJ) against r²SCAN+rVV10": {"on_each_member's_sign": {"agree": 13, "disagree": 2, "too_close_to_tell": 1}, "on_each_pair's_order": {"agree": 114, "disagree": 1, "too_close_to_tell": 5}, "mean_difference": 0.216, "mean_absolute_difference_as_percent_of_the_mean_size": 17.7, "mean_absolute_difference_in_changes_between_members_as_percent_of_their_mean_size": 12.9}, "rev-vdW-DF2 against r²SCAN+rVV10": {"on_each_member's_sign": {"agree": 14, "disagree": 0, "too_close_to_tell": 2}, "on_each_pair's_order": {"agree": 118, "disagree": 0, "too_close_to_tell": 2}, "mean_difference": 0.00938, "mean_absolute_difference_as_percent_of_the_mean_size": 3.9, "mean_absolute_difference_in_changes_between_members_as_percent_of_their_mean_size": 6.1}, "RPBE against r²SCAN+rVV10": {"on_each_member's_sign": {"agree": 13, "disagree": 2, "too_close_to_tell": 1}, "on_each_pair's_order": {"agree": 109, "disagree": 7, "too_close_to_tell": 4}, "mean_difference": 0.812, "mean_absolute_difference_as_percent_of_the_mean_size": 66.2, "mean_absolute_difference_in_changes_between_members_as_percent_of_their_mean_size": 28.8}, "ωB97M-V on a cluster against r²SCAN+rVV10": {"on_each_member's_sign": {"agree": 13, "disagree": 2, "too_close_to_tell": 1}, "on_each_pair's_order": {"agree": 116, "disagree": 0, "too_close_to_tell": 4}, "mean_difference": 0.191, "mean_absolute_difference_as_percent_of_the_mean_size": 15.5, "mean_absolute_difference_in_changes_between_members_as_percent_of_their_mean_size": 7.4}, "CCSD(T) on a cluster against r²SCAN+rVV10": {"on_each_member's_sign": {"agree": 12, "disagree": 1, "too_close_to_tell": 1}, "on_each_pair's_order": {"agree": 90, "disagree": 0, "too_close_to_tell": 1}, "mean_difference": 0.321, "mean_absolute_difference_as_percent_of_the_mean_size": 23.8, "mean_absolute_difference_in_changes_between_members_as_percent_of_their_mean_size": 10.8}}}, {"quantity": "the adsorption energy, in eV", "methods_and_checks": ["Plane-wave PAW DFT on slabs in VASP 6.6.1, with no zero-point terms. A learned potential proposed the structures, r²SCAN+rVV10 converged them, and any other method is a single point on those. Where 17 saddles from the same search were set against experiments, mostly for small molecules on silicon and metals, r²SCAN+rVV10's energy from the gas was off by 0.38 eV on average (70% of their mean size), and too low in 16. Against seven measured activation energies of eliminations from silanes, halodisilanes and germanes in the gas, r²SCAN+rVV10 with zero-point terms was off by 0.18 eV on average (8%), and missed our mark on the changes between like reactions (0.28 eV off, or about 100% of their mean size). On those molecules ωB97M-V (7%) and CCSD(T) (5%) met our marks. The highest step of one atom's removal didn't predict the measured activation energies of eight whole etches of Si and SiO₂, and missed our mark. Three of those, all by halogens or their atoms, had a stage for which no path to a stable product was found, and the other five were off by 0.8 eV on average (about 80%). These checks, and any counts of repeated searches, are from calculations in our DFT code, another code. The quickest 26 of 28 steps that were searched afresh in both codes had the same sort of outcome, though in one a search found only a part of the path. Their r²SCAN+rVV10 barriers and other energies differed by a mean 0.018 eV (under 2%), and by at most 0.05 eV but for two reaction energies (0.13 and 0.28 eV), whose searches probably found different products. The other 2 weren't compared. RPBE has no dispersion term, so can put a state that dispersion binds, as it does a large adsorbed molecule, far too high. The methods' agreement is therefore also counted without it. A value “on a cluster” is a hybrid's on the slab, corrected to the named method on a cluster that is cut from it, and so isn't independent of that hybrid's."], "members": [{"member": "CF₄", "note": "Its own record lists a doubt.", "r²SCAN+rVV10": -0.35, "CCSD(T) on a cluster": -0.21, "HSE06-D3(BJ)": -0.2, "rev-vdW-DF2": -0.23, "RPBE": 0.46, "ωB97M-V on a cluster": -0.21}, {"member": "CHF₃", "note": "Its own record lists a doubt.", "r²SCAN+rVV10": -0.41, "CCSD(T) on a cluster": -0.33, "HSE06-D3(BJ)": -0.33, "rev-vdW-DF2": -0.35, "RPBE": 0.13, "ωB97M-V on a cluster": -0.34}, {"member": "CH₂F₂", "note": "Its own record lists a doubt.", "r²SCAN+rVV10": -0.48, "CCSD(T) on a cluster": -0.44, "HSE06-D3(BJ)": -0.45, "rev-vdW-DF2": -0.45, "RPBE": -0.06, "ωB97M-V on a cluster": -0.45}, {"member": "CH₃F", "note": "Its own record lists a doubt.", "r²SCAN+rVV10": -0.42, "CCSD(T) on a cluster": -0.36, "HSE06-D3(BJ)": -0.36, "rev-vdW-DF2": -0.35, "RPBE": 0.06, "ωB97M-V on a cluster": -0.37}, {"member": "COF₂", "note": "Its own record lists a doubt.", "r²SCAN+rVV10": -0.57, "CCSD(T) on a cluster": -0.53, "HSE06-D3(BJ)": -0.53, "rev-vdW-DF2": -0.51, "RPBE": -0.06, "ωB97M-V on a cluster": -0.52}, {"member": "ClF₃", "note": "Its own record lists a doubt.", "r²SCAN+rVV10": -0.74, "HSE06-D3(BJ)": -0.47, "rev-vdW-DF2": -0.69, "RPBE": 0.27, "ωB97M-V on a cluster": -0.43}, {"member": "Cl₂", "note": "Its own record lists a doubt.", "r²SCAN+rVV10": -0.47, "CCSD(T) on a cluster": -0.47, "HSE06-D3(BJ)": -0.48, "rev-vdW-DF2": -0.46, "RPBE": 0.11, "ωB97M-V on a cluster": -0.47}, {"member": "FNO", "note": "Its own record lists a doubt.", "r²SCAN+rVV10": -0.52, "CCSD(T) on a cluster": -0.46, "HSE06-D3(BJ)": -0.43, "rev-vdW-DF2": -0.48, "RPBE": -0.14, "ωB97M-V on a cluster": -0.43}, {"member": "HBr", "note": "Its own record lists a doubt.", "r²SCAN+rVV10": -0.4, "CCSD(T) on a cluster": -0.45, "HSE06-D3(BJ)": -0.47, "rev-vdW-DF2": -0.4, "RPBE": 0.0, "ωB97M-V on a cluster": -0.45}, {"member": "HCOOH", "note": "Its own record lists a doubt.", "r²SCAN+rVV10": -0.7, "CCSD(T) on a cluster": -0.67, "HSE06-D3(BJ)": -0.68, "rev-vdW-DF2": -0.66, "RPBE": -0.21, "ωB97M-V on a cluster": -0.67}, {"member": "H₂", "note": "Its own record lists a doubt.", "r²SCAN+rVV10": -0.04, "CCSD(T) on a cluster": -0.05, "HSE06-D3(BJ)": -0.05, "rev-vdW-DF2": -0.04, "RPBE": 0.01, "ωB97M-V on a cluster": -0.05}, {"member": "H₂S", "note": "Its own record lists a doubt.", "r²SCAN+rVV10": -0.4, "CCSD(T) on a cluster": -0.41, "HSE06-D3(BJ)": -0.44, "rev-vdW-DF2": -0.39, "RPBE": -0.1, "ωB97M-V on a cluster": -0.42}, {"member": "MeOH", "note": "Its own record lists a doubt.", "r²SCAN+rVV10": -0.86, "CCSD(T) on a cluster": -0.84, "HSE06-D3(BJ)": -0.83, "rev-vdW-DF2": -0.85, "RPBE": -0.38, "ωB97M-V on a cluster": -0.84}, {"member": "NH₃", "note": "Its own record lists a doubt.", "r²SCAN+rVV10": -0.82, "CCSD(T) on a cluster": -0.78, "HSE06-D3(BJ)": -0.8, "rev-vdW-DF2": -0.79, "RPBE": -0.34, "ωB97M-V on a cluster": -0.79}, {"member": "PF₃", "note": "Its own record lists a doubt.", "r²SCAN+rVV10": -0.56, "CCSD(T) on a cluster": -0.56, "HSE06-D3(BJ)": -0.58, "rev-vdW-DF2": -0.52, "RPBE": 0.08, "ωB97M-V on a cluster": -0.57}, {"member": "PF₅", "note": "Its own record lists a doubt.", "r²SCAN+rVV10": -0.56, "HSE06-D3(BJ)": -0.53, "rev-vdW-DF2": -0.44, "RPBE": 0.31, "ωB97M-V on a cluster": -0.52}, {"member": "SF₄", "note": "Its own record lists a doubt.", "r²SCAN+rVV10": -0.61, "CCSD(T) on a cluster": -0.57, "HSE06-D3(BJ)": -0.58, "rev-vdW-DF2": -0.56, "RPBE": 0.02, "ωB97M-V on a cluster": -0.57}], "agreement": {"margin": 0.03, "all methods but CCSD(T) on a cluster and RPBE and ωB97M-V on a cluster": {"on_each_member's_sign": {"agree": 17, "disagree": 0}, "on_each_pair's_order": {"agree": 104, "disagree": 8, "too_close_to_tell": 24}}, "all methods": {"on_each_member's_sign": {"agree": 7, "disagree": 7, "too_close_to_tell": 3}, "on_each_pair's_order": {"agree": 72, "disagree": 44, "too_close_to_tell": 20}}, "HSE06-D3(BJ) against r²SCAN+rVV10": {"on_each_member's_sign": {"agree": 17, "disagree": 0}, "on_each_pair's_order": {"agree": 108, "disagree": 7, "too_close_to_tell": 21}, "mean_difference": 0.0412, "mean_absolute_difference_as_percent_of_the_mean_size": 11.2, "mean_absolute_difference_in_changes_between_members_as_percent_of_their_mean_size": 37.0}, "rev-vdW-DF2 against r²SCAN+rVV10": {"on_each_member's_sign": {"agree": 17, "disagree": 0}, "on_each_pair's_order": {"agree": 119, "disagree": 1, "too_close_to_tell": 16}, "mean_difference": 0.0435, "mean_absolute_difference_as_percent_of_the_mean_size": 8.3, "mean_absolute_difference_in_changes_between_members_as_percent_of_their_mean_size": 18.2}, "RPBE against r²SCAN+rVV10": {"on_each_member's_sign": {"agree": 7, "disagree": 7, "too_close_to_tell": 3}, "on_each_pair's_order": {"agree": 80, "disagree": 39, "too_close_to_tell": 17}, "mean_difference": 0.534, "mean_absolute_difference_as_percent_of_the_mean_size": 101.8, "mean_absolute_difference_in_changes_between_members_as_percent_of_their_mean_size": 112.3}, "ωB97M-V on a cluster against r²SCAN+rVV10": {"on_each_member's_sign": {"agree": 17, "disagree": 0}, "on_each_pair's_order": {"agree": 108, "disagree": 7, "too_close_to_tell": 21}, "mean_difference": 0.0476, "mean_absolute_difference_as_percent_of_the_mean_size": 11.1, "mean_absolute_difference_in_changes_between_members_as_percent_of_their_mean_size": 35.7}, "CCSD(T) on a cluster against r²SCAN+rVV10": {"on_each_member's_sign": {"agree": 15, "disagree": 0}, "on_each_pair's_order": {"agree": 90, "disagree": 0, "too_close_to_tell": 15}, "mean_difference": 0.032, "mean_absolute_difference_as_percent_of_the_mean_size": 8.1, "mean_absolute_difference_in_changes_between_members_as_percent_of_their_mean_size": 22.5}}}, {"quantity": "the reaction energy, in eV", "methods_and_checks": ["Plane-wave PAW DFT on slabs in VASP 6.6.1, with no zero-point terms. A learned potential proposed the structures, r²SCAN+rVV10 converged them, and any other method is a single point on those. Where 17 saddles from the same search were set against experiments, mostly for small molecules on silicon and metals, r²SCAN+rVV10's energy from the gas was off by 0.38 eV on average (70% of their mean size), and too low in 16. Against seven measured activation energies of eliminations from silanes, halodisilanes and germanes in the gas, r²SCAN+rVV10 with zero-point terms was off by 0.18 eV on average (8%), and missed our mark on the changes between like reactions (0.28 eV off, or about 100% of their mean size). On those molecules ωB97M-V (7%) and CCSD(T) (5%) met our marks. The highest step of one atom's removal didn't predict the measured activation energies of eight whole etches of Si and SiO₂, and missed our mark. Three of those, all by halogens or their atoms, had a stage for which no path to a stable product was found, and the other five were off by 0.8 eV on average (about 80%). These checks, and any counts of repeated searches, are from calculations in our DFT code, another code. The quickest 26 of 28 steps that were searched afresh in both codes had the same sort of outcome, though in one a search found only a part of the path. Their r²SCAN+rVV10 barriers and other energies differed by a mean 0.018 eV (under 2%), and by at most 0.05 eV but for two reaction energies (0.13 and 0.28 eV), whose searches probably found different products. The other 2 weren't compared. RPBE has no dispersion term, so can put a state that dispersion binds, as it does a large adsorbed molecule, far too high. The methods' agreement is therefore also counted without it. A value “on a cluster” is a hybrid's on the slab, corrected to the named method on a cluster that is cut from it, and so isn't independent of that hybrid's."], "members": [{"member": "CF₄", "note": "Its own record lists a doubt. It's to the lowest product found, which is at another bond or site than the path. The path's own is -0.43 eV in r²SCAN+rVV10.", "r²SCAN+rVV10": -0.58, "HSE06-D3(BJ)": -0.44, "rev-vdW-DF2": -0.51, "RPBE": -0.01}, {"member": "CHF₃", "note": "Its own record lists a doubt. It's to the lowest product found, which is at another bond or site than the path. The path's own is -0.43 eV in r²SCAN+rVV10.", "r²SCAN+rVV10": -0.62, "HSE06-D3(BJ)": -0.48, "rev-vdW-DF2": -0.53, "RPBE": 0.07}, {"member": "CH₂F₂", "note": "Its own record lists a doubt. It's to the lowest product found, which is at another bond or site than the path. The path's own is -0.46 eV in r²SCAN+rVV10.", "r²SCAN+rVV10": -0.57, "HSE06-D3(BJ)": -0.51, "rev-vdW-DF2": -0.52, "RPBE": -0.12}, {"member": "CH₃F", "note": "Its own record lists a doubt. It's to the lowest product found, which is at another bond or site than the path. The path's own is -0.49 eV in r²SCAN+rVV10.", "r²SCAN+rVV10": -0.65, "HSE06-D3(BJ)": -0.59, "rev-vdW-DF2": -0.61, "RPBE": -0.12}, {"member": "COF₂", "note": "Its own record lists a doubt. It's to the lowest product found, which is at another bond or site than the path. The path's own is -0.60 eV in r²SCAN+rVV10.", "r²SCAN+rVV10": -0.89, "HSE06-D3(BJ)": -0.78, "rev-vdW-DF2": -0.77, "RPBE": -0.31}, {"member": "ClF₃", "note": "Its own record lists a doubt. It's to the lowest product found, which is at another bond or site than the path. The path's own is -0.71 eV in r²SCAN+rVV10.", "r²SCAN+rVV10": -1.18, "HSE06-D3(BJ)": -1.02, "rev-vdW-DF2": -1.01, "RPBE": -0.19}, {"member": "Cl₂", "note": "Its own record lists a doubt. It's to the lowest product found. The path's own is +1.12 eV in r²SCAN+rVV10.", "r²SCAN+rVV10": 0.96, "HSE06-D3(BJ)": 0.97, "rev-vdW-DF2": 0.93, "RPBE": 1.28}, {"member": "FNO", "note": "Its own record lists a doubt. It's to the lowest product found, which is at another bond or site than the path. The path's own is -0.48 eV in r²SCAN+rVV10.", "r²SCAN+rVV10": -0.58, "HSE06-D3(BJ)": -0.53, "rev-vdW-DF2": -0.5, "RPBE": -0.08}, {"member": "HBr", "note": "Its own record lists a doubt. It's to the lowest product found. The path's own is +0.05 eV in r²SCAN+rVV10.", "r²SCAN+rVV10": -0.05, "HSE06-D3(BJ)": -0.06, "rev-vdW-DF2": -0.07, "RPBE": 0.08}, {"member": "HCOOH", "note": "Its own record lists a doubt. It's to the lowest product found. The path's own is +0.08 eV in r²SCAN+rVV10.", "r²SCAN+rVV10": -0.34, "HSE06-D3(BJ)": -0.25, "rev-vdW-DF2": -0.28, "RPBE": 0.2}, {"member": "H₂", "note": "Its own record lists a doubt. It's to the lowest product found. The path's own is +0.79 eV in r²SCAN+rVV10.", "r²SCAN+rVV10": 0.69, "HSE06-D3(BJ)": 0.59, "rev-vdW-DF2": 0.6, "RPBE": 0.61}, {"member": "H₂S", "note": "Its own record lists a doubt. It's to the lowest product found. The path's own is +0.29 eV in r²SCAN+rVV10.", "r²SCAN+rVV10": 0.19, "HSE06-D3(BJ)": 0.14, "rev-vdW-DF2": 0.12, "RPBE": 0.3}, {"member": "MeOH", "note": "Its own record lists a doubt.", "r²SCAN+rVV10": -0.41, "CCSD(T) on a cluster": -0.33, "HSE06-D3(BJ)": -0.33, "rev-vdW-DF2": -0.39, "RPBE": -0.04, "ωB97M-V on a cluster": -0.37}, {"member": "NH₃", "note": "Its own record lists a doubt.", "r²SCAN+rVV10": -0.03, "CCSD(T) on a cluster": 0.11, "HSE06-D3(BJ)": -0.04, "rev-vdW-DF2": -0.05, "RPBE": 0.31, "ωB97M-V on a cluster": 0.06}, {"member": "PF₃", "note": "Its own record lists a doubt. It's to the lowest product found, which is at another bond or site than the path. The path's own is -0.30 eV in r²SCAN+rVV10.", "r²SCAN+rVV10": -0.35, "HSE06-D3(BJ)": -0.31, "rev-vdW-DF2": -0.26, "RPBE": 0.2}, {"member": "PF₅", "note": "Its own record lists a doubt.", "r²SCAN+rVV10": -0.63, "HSE06-D3(BJ)": -0.56, "rev-vdW-DF2": -0.52, "RPBE": 0.07, "ωB97M-V on a cluster": -0.58}, {"member": "SF₄", "note": "Its own record lists a doubt. It's to the lowest product found, which is at another bond or site than the path. The path's own is -0.38 eV in r²SCAN+rVV10.", "r²SCAN+rVV10": -0.84, "HSE06-D3(BJ)": -0.73, "rev-vdW-DF2": -0.72, "RPBE": -0.13}], "agreement": {"margin": 0.03, "all methods but RPBE and CCSD(T) on a cluster and ωB97M-V on a cluster": {"on_each_member's_sign": {"agree": 16, "disagree": 0, "too_close_to_tell": 1}, "on_each_pair's_order": {"agree": 121, "disagree": 1, "too_close_to_tell": 14}}, "all methods": {"on_each_member's_sign": {"agree": 10, "disagree": 6, "too_close_to_tell": 1}, "on_each_pair's_order": {"agree": 109, "disagree": 11, "too_close_to_tell": 16}}, "HSE06-D3(BJ) against r²SCAN+rVV10": {"on_each_member's_sign": {"agree": 16, "disagree": 0, "too_close_to_tell": 1}, "on_each_pair's_order": {"agree": 124, "disagree": 1, "too_close_to_tell": 11}, "mean_difference": 0.0559, "mean_absolute_difference_as_percent_of_the_mean_size": 13.5, "mean_absolute_difference_in_changes_between_members_as_percent_of_their_mean_size": 13.4}, "rev-vdW-DF2 against r²SCAN+rVV10": {"on_each_member's_sign": {"agree": 16, "disagree": 0, "too_close_to_tell": 1}, "on_each_pair's_order": {"agree": 122, "disagree": 0, "too_close_to_tell": 14}, "mean_difference": 0.0465, "mean_absolute_difference_as_percent_of_the_mean_size": 13.1, "mean_absolute_difference_in_changes_between_members_as_percent_of_their_mean_size": 13.8}, "RPBE against r²SCAN+rVV10": {"on_each_member's_sign": {"agree": 10, "disagree": 5, "too_close_to_tell": 2}, "on_each_pair's_order": {"agree": 110, "disagree": 11, "too_close_to_tell": 15}, "mean_difference": 0.471, "mean_absolute_difference_as_percent_of_the_mean_size": 85.4, "mean_absolute_difference_in_changes_between_members_as_percent_of_their_mean_size": 48.1}, "ωB97M-V on a cluster against r²SCAN+rVV10": {"on_each_member's_sign": {"agree": 2, "disagree": 0, "too_close_to_tell": 1}, "on_each_pair's_order": {"agree": 3, "disagree": 0}, "mean_difference": 0.06, "mean_absolute_difference_as_percent_of_the_mean_size": 16.8, "mean_absolute_difference_in_changes_between_members_as_percent_of_their_mean_size": 8.3}, "CCSD(T) on a cluster against r²SCAN+rVV10": {"on_each_member's_sign": {"agree": 1, "disagree": 0, "too_close_to_tell": 1}, "on_each_pair's_order": {"agree": 1, "disagree": 0}, "mean_difference": 0.11, "mean_absolute_difference_as_percent_of_the_mean_size": 50.0, "mean_absolute_difference_in_changes_between_members_as_percent_of_their_mean_size": 15.8}}}]}